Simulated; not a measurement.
{"formula": "MgS", "space_group": "Fm-3m", "property": "Seebeck coefficient against doping and temperature", "of": {"carriers": "electrons"}, "method": {"name": "Boltzmann equation at a constant relaxation time, on HSE06's bands with spin–orbit coupling, as our own script fitted them to its levels and r²SCAN's", "program": "The DFT code and BoltzTraP2 26.3.1", "known_error": "In our only tests with gaps over 1 eV in r²SCAN, on three oxides and TiCoSb, whose gaps reach 2.2 eV, it fell short of all 14 measured coefficients, typically by a third."}, "notes": ["BoltzTraP2 interpolated the bands from 210 k-points that symmetry leaves distinct, and misses further points near the edges by about 1 meV.", "Each mass is that of one parabolic band with as many electrons and the same conductivity or Seebeck coefficient.", "While one sign of carrier conducts, the coefficient depends on how the relaxation time changes with energy, and not on its length. The second set of values has scattering in proportion to the density of states, which in doped crystals missed measurements by more, nearly always falling short, and sometimes had the wrong sign.", "The highest power factor is sought among the dopings of 10¹⁷ to 10²¹ per cm³ that give the coefficient the carriers' own sign, and leave the Fermi level within 0.5 eV of the gap.", "Doping only moves the Fermi level in the static crystal's bands, which is crude at 10²¹ per cm³. Phonon drag and polarons are left out, and whether the crystal can be so doped or so heated isn't calculated.", "The remaining notes are on the crystal's structure and ground state.", "The gap in r²SCAN is typically 20 to 30% too narrow, by our tests."], "caution": "The crystal's structure or ground state is in some doubt; see the notes after the results.", "values": {"net_doping_per_cm3": [1e+18, 1e+19, 1e+20, 1e+21], "seebeck_coefficient_microvolt_per_K": {"300 K": [-452, -258, -95, -24], "600 K": [-543, -346, -163, -48], "900 K": [-597, -400, -210, -71]}, "seebeck_coefficient_with_scattering_by_density_of_states_microvolt_per_K": {"300 K": [-402, -212, -65, -12], "600 K": [-493, -298, -121, -24], "900 K": [-546, -349, -163, -38]}, "conductivity_over_relaxation_time_1e18_per_ohm_m_s": {"300 K": [0.081, 0.81, 7.9, 67], "600 K": [0.079, 0.79, 7.7, 67], "900 K": [0.076, 0.76, 7.5, 67]}, "fermi_level_above_the_conduction_band_bottom_eV": {"300 K": [-0.07, -0.01, 0.1, 0.45], "600 K": [-0.2, -0.08, 0.08, 0.45], "900 K": [-0.35, -0.16, 0.04, 0.44]}, "conductivity_mass_in_electron_masses": {"300 K": [0.35, 0.35, 0.36, 0.42], "600 K": [0.36, 0.36, 0.37, 0.42], "900 K": [0.37, 0.37, 0.38, 0.42]}, "seebeck_mass_in_electron_masses": {"300 K": [0.72, 0.73, 0.73, 0.8], "600 K": [0.73, 0.73, 0.74, 0.81], "900 K": [0.74, 0.74, 0.75, 0.81]}, "highest_power_factor_over_relaxation_time_1e10_W_per_m_K2_s": {"300 K": 7.5, "600 K": 21, "900 K": 38}, "doping_at_that_power_factor_per_cm3": {"300 K": 6e+19, "600 K": 2e+20, "900 K": 3e+20}, "seebeck_coefficient_at_that_power_factor_microvolt_per_K": {"300 K": -129, "600 K": -132, "900 K": -131}, "gap_of_these_bands_eV": 3.77}, "structure": {"cell": {"a": 5.204}, "sites": [["Mg", "4a", 0, 0, 0], ["S", "4b", 0.5, 0.5, 0.5]], "relaxed_in": "r²SCAN", "starting_structure": "a measured one from the Crystallography Open Database"}, "ground_state": {"method": "r²SCAN", "program": "dft", "energy_above_hull_meV_per_atom": 0, "magnetic_order": "none"}, "notes_on_the_results": {"notes": ["The bands are r²SCAN's, corrected by a fit to HSE06's own levels at 58 k-points. Near the edges the fit misses a point that is left out of it by about 1 meV, on average.", "The bands have a gap of 3.77 eV, against a gap of 3.43 eV in r²SCAN with spin–orbit coupling.", "Within 0.3 eV of their bottom, the conduction bands have minima at X (3 valleys). Valleys with a barrier of under 15 meV between them count as one.", "The remaining notes are on the crystal's structure and ground state.", "Learned potentials relaxed some other structures of this formula and put them higher, and DFT didn't calculate them, so one may still be lower."]}, "run_times": {"this_property": ["r²SCAN+SOC single point with band energies, 6 runs (2 atoms, 6×6×6 k-mesh): from 3 s (bands at 4 k-points) to 7 s (bands at 86 k-points) on 4 vCPUs, summing to 27 s.", "Gaussian-process model of a hybrid's correction to the bands, 3 runs: 1 to 2 s each on 4 vCPUs (Intel Xeon), summing to 5 s.", "HSE06+SOC single point with band energies, 2 runs (2 atoms, 5×5×5 k-mesh, light settings): 21 s (bands at 20 k-points) and 25 s (bands at 28 k-points) on 16 vCPUs.", "BoltzTraP2, band interpolation and Boltzmann transport (2 atoms, 4 bands, 210 irreducible k-points): 9 s on 4 vCPUs (Intel Xeon).", "BoltzTraP2, band interpolation and search for valleys (2 atoms, 4 bands, 210 irreducible k-points): 8 s on 4 vCPUs (Intel Xeon).", "Together these used 16 vCPU-minutes."]}}